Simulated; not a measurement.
{"formula": "C10H12I2N2", "space_group": "P-1", "property": "orbital make-up of the electronic states", "method": {"name": "r²SCAN+rVV10, with Löwdin's projections of the states", "program": "our DFT code", "known_error": "In our tests on 61 crystals, our DFT code and VASP agreed within 0.05 eV on a centre and 1 point on a share nine times in ten, but another choice of orbitals often changes a share by 10 to 60% of itself, and typically moves a centre by 0.1 eV, or by 0.3 for an early metal's d and 0.7 for a metal's p."}, "notes": ["Our DFT code projects the states on free atoms' orbitals, made orthogonal by Löwdin's method, and our own script averages over energy, so counts and shares are approximate.", "A shell's centre is the mean energy of the middle 80% of its filled states, over all its element's atoms, and its marks are the means around their 10% and 90% points. Its count includes its share of the bonds, so a formally empty shell has one too.", "Energies are from the valence-band top, and states are counted down to −12 eV. A shell may have gaps between its marks, so its centre is a mean and needn't be a level. Weight in a distant band can pull a mark far out, and the centre too.", "The shares of the highest filled and the lowest empty state are means over any states that are degenerate with them. Those within 0.3 eV can differ, since a flatter band nearby can outweigh that state.", "The rest of the states lies in shells that aren't named, such as most elements' outer s, or in no orbital, as between the atoms.", "These states are calculated without spin–orbit coupling, which would split I 5p.", "The remaining notes are on the crystal's structure and ground state.", "In a crystal of molecules, the gap in r²SCAN+rVV10 was typically 35 to 45% narrower than by G₀W₀ in our tests.", "With spin–orbit coupling a gap in r²SCAN+rVV10 is usually too narrow, so it needn't be nearer the real one than the gap without."], "caution": "Some of these results are doubtful; see the notes after them.", "values": {"filled_shells": {"C 2p": {"electrons_per_atom": 2.8, "centre_eV": -5.26, "lower_mark_eV": -10.2, "upper_mark_eV": -1.4}, "H 1s": {"electrons_per_atom": 0.6, "centre_eV": -7.13, "lower_mark_eV": -10.6, "upper_mark_eV": -3.5}, "N 2p": {"electrons_per_atom": 3.9, "centre_eV": -8.87, "lower_mark_eV": -10.7, "upper_mark_eV": -6.1}, "I 5p": {"electrons_per_atom": 5.7, "centre_eV": -0.66, "lower_mark_eV": -1.4, "upper_mark_eV": -0.1}}, "shares_within_0.3_eV_of_the_valence_band_top_percent": {"I 5p": 92, "C 2p": 4, "N 2p": 1, "H 1s": 1, "the rest": 1}, "shares_within_0.3_eV_of_the_conduction_band_bottom_percent": {"C 2p": 94, "H 1s": 2, "the rest": 4}, "shares_of_the_highest_filled_state_percent": {"I 5p": 91, "C 2p": 4, "N 2p": 3, "H 1s": 1, "the rest": 1}, "shares_of_the_lowest_empty_state_percent": {"C 2p": 94, "H 1s": 2, "the rest": 4}}, "structure": {"cell": {"a": 7.161, "b": 9.048, "c": 10.871, "alpha": 68.06, "beta": 74.51, "gamma": 67.91}, "sites": [["C", "2i", 0.2351, 0.1628, 0.1956], ["C", "2i", 0.2401, 0.0813, 0.1105], ["C", "2i", 0.2491, 0.3281, 0.1486], ["C", "2i", 0.2573, 0.1594, 0.9715], ["C", "2i", 0.2529, 0.4098, 0.0067], ["C", "2i", 0.2515, 0.5785, 0.9512], ["C", "2i", 0.2509, 0.6662, 0.0299], ["C", "2i", 0.2598, 0.3218, 0.9213], ["C", "2i", 0.2614, 0.4223, 0.2242], ["C", "2i", 0.2599, 0.5857, 0.1673], ["H", "2i", 0.0862, 0.1398, 0.3922], ["H", "2i", 0.1836, 0.9606, 0.3561], ["H", "2i", 0.1628, 0.3148, 0.4277], ["H", "2i", 0.2276, 0.9556, 0.1524], ["H", "2i", 0.2487, 0.7958, 0.9855], ["H", "2i", 0.2502, 0.6376, 0.8441], ["H", "2i", 0.2627, 0.0934, 0.9048], ["H", "2i", 0.2646, 0.387, 0.8145], ["H", "2i", 0.2689, 0.6511, 0.2303], ["H", "2i", 0.3054, 0.4325, 0.4011], ["H", "2i", 0.3432, 0.0364, 0.3792], ["H", "2i", 0.4199, 0.243, 0.3794], ["N", "2i", 0.2108, 0.0717, 0.3385], ["N", "2i", 0.2894, 0.3469, 0.3657], ["I", "2i", 0.2177, 0.6508, 0.5277], ["I", "2i", 0.2739, 0.0059, 0.6737]], "relaxed_in": "r²SCAN+rVV10", "starting_structure": "a measured one from the Crystallography Open Database"}, "ground_state": {"method": "r²SCAN+rVV10", "program": "our DFT code", "energy_above_hull_meV_per_atom": 164, "magnetic_order": "none"}, "notes_on_the_results": {"notes": ["What a shell has below the lowest energy that is counted, as in the 2s bands of N, O and F, is left out, so its count can be short. That limit may run through a band here, so the marks and centres of C 2p, H 1s and N 2p may depend on it."]}, "run_times": {"this_property": ["Our DFT code, r²SCAN+rVV10 single point with density of states (52 atoms, 48 k-points, 378-point k-mesh for the density of states): 1.8 min on 16 vCPUs (AMD EPYC)."]}}